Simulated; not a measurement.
{"formula": "SrLa2Ir9", "space_group": "R-3m", "property": "Bader charges", "method": {"name": "r²SCAN, with Bader's analysis of the density", "program": "our DFT code", "known_error": "In our tests on over 100 crystals, our DFT code's and VASP's mean charges of an element differed by 0.01 e in the median, and by about 0.3 e at most, in perchlorates, where our DFT code's match a calculation with all the electrons."}, "notes": ["Sites are numbered by element in the order of the structure's list, and are given only where an element's atoms differ by 0.05 e or more.", "A Bader charge is not an oxidation state: in a salt it's usually smaller, and in an alloy it also counts how the atoms share the space.", "Our own script averages the atoms' charges, and gives any maximum of the density on a bond between two like atoms of a non-metal or metalloid to those atoms.", "Electrons between the atoms, as in an electride, count as an atom's unless the density has a maximum there.", "The values leave out spin–orbit coupling."], "structure": {"cell": {"a": 5.402, "c": 26.43}, "sites": [["Sr", "3a", 0, 0, 0], ["La", "6c", 0, 0, 0.1385], ["Ir", "3b", 0, 0, 0.5], ["Ir", "6c", 0, 0, 0.3306], ["Ir", "18h", 0.1633, 0.8367, 0.4131]], "relaxed_in": "r²SCAN", "starting_structure": "a calculated one from the Alexandria database"}, "values": {"mean_charges_e": {"Sr": 1.39, "La": 1.55, "Ir": -0.5}, "charges_of_unlike_sites_e": {"Ir1": -0.74, "Ir2": -0.25, "Ir3": -0.54}, "mean_basin_volumes_Å3": {"Sr": 15.8, "La": 19.2, "Ir": 18.7}}, "ground_state": {"method": "r²SCAN", "program": "our DFT code", "energy_above_hull_meV_per_atom": 28, "magnetic_order": "none"}, "run_times": {"this_property": ["Our DFT code, r²SCAN single point with Bader charges (12 atoms, 500 k-points): 37 s on 4 vCPUs (AMD EPYC)."]}}